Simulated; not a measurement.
{"formula": "ThFe5", "space_group": "P6/mmm", "property": "relaxed structure and formation energy", "method": {"name": "r²SCAN", "program": "our DFT code", "known_error": "On magnetic metals in our tests, it missed measured formation enthalpies by 0.08 eV per atom and volumes by 2% on average. Its competing phases and elements may have used one too. Put on one zero, their energies agreed within 0.13 meV per atom in nine of ten, but about one magnetic run in fifty ended in another state."}, "notes": ["A learned potential took the relaxation's first steps, and DFT finished it. No distortion of lower symmetry was looked for, except any that an order of spins or orbitals brings, so the crystal may be unstable against one.", "The values with spin–orbit coupling rest on a further run, with no atom moved and the spins started along c. All the others leave it out. In our tests on ThN and ThTe, the coupling raised the formation energy by 0.01 eV per atom in our DFT code, but by 0.06 and 0.03 in VASP.", "The hull is built from a list of measured and predicted phases of these elements, in the same method. Most of those were relaxed by a learned potential and then loosely by DFT, which in a few left the potential's cell as it was.", "In our tests the cohesive energies of 22 transition metals missed by 0.4 eV per atom on average, and a compound carries its elements' errors in proportion.", "In our tests the cohesive energies of Th to Cm missed by up to 1 eV per atom.", "The states at the Fermi level are averaged over about 0.1 eV.", "A label such as Fe1 counts that element's sites, in the structure's order.", "Our list of phases has no other structure of this formula, so none was compared.", "r²SCAN puts the magnetic metals Cr, Fe and Co too low in energy beside many of their compounds, so one that has been made can seem unstable, most of all where that element is among its competing phases. In our tests, the formation energies of CoSb, Co₂P, Zr₂Co, HfCo₂, FeGe, FeSi and Cr₃Si lay about 0.1 to 0.2 eV per atom above measured ones, but those of Pt's alloys with Cr or Fe (CrPt₃, FePt, FePt₃ and Fe₃Pt) lay about as far below.", "Thorium has no stable isotope, so this crystal is radioactive.", "r²SCAN can give a metal moments that are too large, or that the real one lacks, and can choose the wrong order."], "values": {"formation_energy_eV_per_atom": 0.017, "energy_above_hull_meV_per_atom": 17, "cohesive_energy_eV_per_atom": 4.86, "band_gap_eV": 0.0, "states_at_fermi_level_per_eV_per_atom": 0.7, "unenhanced_sommerfeld_coefficient_mJ_per_K2_per_mol_of_atoms": 1.66, "density_g_per_cm3": 9.27, "volume_Å3_per_atom": 15.26, "magnetic_order": "ferromagnetic", "kind_of_order_is_decided_in_this_method": true, "net_moment_μB_per_formula_unit": 11.58, "formation_energy_with_spin_orbit_eV_per_atom": -0.001, "band_gap_with_spin_orbit_eV": 0.0, "states_at_fermi_level_with_spin_orbit_per_eV_per_atom": 0.65, "dimensions_of_bonding": 3, "is_polar": false, "nearest_neighbours_Å": {"Fe–Fe": 2.51, "Th–Fe": 2.94}, "neighbours": {"Th": "18 Fe (6 at 2.94 and 12 at 3.26 Å)", "Fe1": "9 Fe (6 at 2.51 and 3 at 2.94 Å) and 3 Th at 2.94 Å", "Fe2": "8 Fe (4 at 2.51 and 4 at 2.55 Å) and 4 Th at 3.26 Å [icosahedron]"}, "lowest_mixture_of_other_formulas": [{"formula": "Fe", "share_of_atoms": 0.833}, {"formula": "Th", "share_of_atoms": 0.167}], "energy_above_that_mixture_meV_per_atom": 17}, "measured": ["Measured at an unlisted temperature: a = 5.121 Å and c = 4.052 Å (Thomson, Journal of the Less-Common Metals 10, 432, 1966; COD 1523005). The relaxed volume is 0.5% smaller.", "Measured: volume 15.34 Å³/atom (diffraction)."], "structure": {"cell": {"a": 5.097, "c": 4.07}, "sites": [["Th", "1a", 0, 0, 0], ["Fe", "2c", "1/3", "2/3", 0], ["Fe", "3g", 0.5, 0, 0.5]], "relaxed_in": "r²SCAN", "before_relaxation": {"source": "a measured one from the Crystallography Open Database", "space_group": "P6/mmm", "cell": {"a": 5.121, "c": 4.052}, "sites": [["Th", "1a", 0, 0, 0], ["Fe", "2c", "1/3", "2/3", 0], ["Fe", "3g", 0.5, 0, 0.5]]}}, "notes_on_the_results": {"notes": ["The formation energy is relative to fcc Th and ferromagnetic bcc Fe.", "The relaxed crystal is itself among the listed phases, one from the Materials Project, and the Materials Project or the COD lists a sample in its space group."]}, "run_times": {"relaxation_and_ground_state": ["Our DFT code, r²SCAN single point, 7 runs: from 7 s (6 atoms, 150 k-points, spin-polarised) to 39 s (6 atoms, 640 k-points, spin-polarised, light settings) on 4 vCPUs (AMD EPYC), summing to 2.4 min.", "Our DFT code, r²SCAN single point, 5 runs (12 atoms, spin-polarised): from 9 s to 21 s (both of those: 320 k-points, light settings) on 16 vCPUs (AMD EPYC), summing to 80 s.", "Our DFT code, r²SCAN relaxation, 3 runs (spin-polarised): from 11 s (6 atoms, 576 k-points, 5 steps) to 36 s (6 atoms, 576 k-points, 8 steps) on 16 vCPUs (AMD EPYC), summing to 69 s.", "Our DFT code, r²SCAN single point, 2 runs (6 atoms, 640 k-points, spin-polarised, light settings): 42 to 56 s each on 4 vCPUs (AMD EPYC).", "Our DFT code, r²SCAN single point with band energies (6 atoms, 1,200 k-points, bands at 209 k-points, spin-polarised): 22 s on 16 vCPUs (AMD EPYC).", "Our DFT code, r²SCAN single point with density of states (6 atoms, 252 k-points, 2,016-point k-mesh for the density of states, spin-polarised): 18 s on 4 vCPUs (AMD EPYC).", "Our DFT code, r²SCAN+SOC single point with density of states (6 atoms, 252 k-points, 2,016-point k-mesh for the density of states): 41 s on 16 vCPUs (AMD EPYC).", "Together these used 74 vCPU-minutes."]}}